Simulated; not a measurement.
{"formula": "Ga3AlSb4", "space_group": "P-43m", "property": "Raman spectrum", "method": {"name": "harmonic modes at Γ, from force constants by displacements in r²SCAN+rVV10, and Born charges and Raman tensors by perturbation theory in r²SCAN, with Placzek's formula for a powder's areas at 532 nm and 300 K, off resonance", "program": "The DFT code, with our own scripts for the modes, their symmetries and their areas", "known_error": "In our tests on 40 insulators, half of 110 measured Raman lines were met within 1.4%, and nine in ten within 7%; the line of largest area was the one that is measured strongest in 8 of 10 crystals (whose spectra we took from memory), and no efficiency was set against a measured one."}, "notes": ["Strongest means of largest area. Widths aren't calculated, and a narrow line may stand taller.", "Polar modes are given at their transverse frequencies, with only the Raman area that is scattered within about 15 cm⁻¹ of those. Their longitudinal and oblique waves scatter at other frequencies, and are left out of the lines, the total and the shares.", "The values leave out spin–orbit coupling.", "The remaining notes are on the crystal's structure and ground state.", "Without spin–orbit coupling, a narrow gap in r²SCAN+rVV10 of a compound of Sb, Te, Hg or Tl can be too wide as well as too narrow.", "With spin–orbit coupling a gap in r²SCAN+rVV10 is usually too narrow, so it needn't be nearer the real one than the gap without."], "caution": "Some of these results are doubtful; see the notes after them.", "values": {"lines_allowed_by_symmetry": 6, "strongest_line_cm-1": 220, "strongest_line_percent_of_area": 67, "strongest_line_efficiency_1e-9_per_cm_per_sr": 14000, "total_efficiency_1e-9_per_cm_per_sr": 20000, "lines": [{"frequency_cm-1": 63, "symmetry": "T2", "area_percent_of_strongest": 9, "kinetic_energy_and_motion": "Sb 69%, Ga 21%"}, {"frequency_cm-1": 159, "symmetry": "E", "area_percent_of_strongest": "<1", "kinetic_energy_and_motion": "Sb 100%"}, {"frequency_cm-1": 163, "symmetry": "A1", "area_percent_of_strongest": "<1", "kinetic_energy_and_motion": "Sb 100%"}, {"frequency_cm-1": 208, "symmetry": "T2", "area_percent_of_strongest": 8, "kinetic_energy_and_motion": "Ga 79%, Sb 21%; stretches Ga–Sb"}, {"frequency_cm-1": 220, "symmetry": "T2", "area_percent_of_strongest": 100, "kinetic_energy_and_motion": "Ga 69%, Sb 30%; stretches Ga–Sb"}, {"frequency_cm-1": 320, "symmetry": "T2", "area_percent_of_strongest": 32, "kinetic_energy_and_motion": "Al 86%; stretches Al–Sb"}], "optical_modes_by_where_symmetry_allows_them": {"Raman": "A1 + E", "Raman and infrared": "4T2", "neither Raman nor infrared": "2T1"}, "mean_electronic_permittivity": 13.64}, "structure": {"cell": {"a": 6.119}, "sites": [["Ga", "3c", 0, 0.5, 0.5], ["Al", "1a", 0, 0, 0], ["Sb", "4e", 0.2507, 0.2507, 0.2507]], "relaxed_in": "r²SCAN+rVV10", "starting_structure": "an ordered model of a disordered alloy, made by putting other elements into a structure from the Materials Project or the Crystallography Open Database and relaxing it with the learned potential PET-OMat"}, "ground_state": {"method": "r²SCAN+rVV10", "program": "dft", "energy_above_hull_meV_per_atom": 2, "magnetic_order": "none"}, "notes_on_the_results": {"notes": ["With a least direct gap of only 0.75 eV in r²SCAN+rVV10, the Raman strengths are rough, and in our test a gap of 1.2 eV gave ZnO the wrong strongest line. They grow fast as a gap narrows, so any error in the gap shows in them, and a laser of 2.33 eV that is near the real gap, or above it, gives other strengths, by resonance.", "A separate calculation of its harmonic spectrum, by frozen waves, found no imaginary mode at its own wavevectors."]}, "run_times": {"this_property": ["r²SCAN+rVV10 finite-difference Γ-point phonons with their ground state (8 atoms, 256 k-points): 52 s on 16 vCPUs (AMD EPYC).", "r²SCAN DFPT permittivity and Born charges with their ground state (8 atoms, 256 k-points, 256-point k-mesh for the density and further k-points of its own for the field's response): 25 s on 16 vCPUs (AMD EPYC).", "r²SCAN DFPT Raman tensors and χ⁽²⁾ with their ground state (8 atoms, 4×4×4 k-mesh, 9×9×9 k-mesh for the density and further k-points of its own for the field's response): 2.4 min on 16 vCPUs (AMD EPYC).", "Together these used 59 vCPU-minutes."]}}